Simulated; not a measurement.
{"conductor": "IrAl (CsCl type)", "boundary": "Σ3 (552)/(112)[1-10] asymmetric tilt boundary", "disorientation_deg": 60.0, "series": ["The resistance of grain boundaries in IrAl (CsCl type): the misorientation of the (111) twin, on other planes through [1-10]", "The resistance of the Σ3 (552)/(112)[1-10] asymmetric tilt boundary in cubic conductors"], "method": "Landauer transmission at zero bias between two semi-infinite perfect crystals, from plane-wave PAW DFT in our DFT code, in r²SCAN, PBEsol, LAK (the meta-GGA of Lebeda, Aschebrock and Kümmel) and PBEsol+SOC (with spin–orbit coupling), all on one structure. The junction's potential comes from a slab of 270 atoms, with about 15 Å or more of each crystal, k-points that span 57 Å or more, Fermi–Dirac occupations at 300 K and no search for lower electronic states. Each crystal's potential comes from a bulk run of its own. The plane waves fade out smoothly around 570 eV in r²SCAN, 330 eV in PBEsol, 570 eV in LAK and 330 eV in PBEsol+SOC. The conductance per area, G, is averaged over the electrons' energies at 300 K, with the atoms at rest, and is summed over 613 inequivalent k-points in r²SCAN, which the program refined. With G₁ and G₂ the perfect crystals' ballistic conductances, the specific resistance is 1/G − (1/G₁ + 1/G₂)/2, a formula that takes the arriving electrons' directions to be randomised. 1 fΩ m² is 10⁻¹⁵ Ω m². In r²SCAN, PBEsol, LAK and PBEsol+SOC we left out the program's second self-consistent run, at 300 K and on refined k-points.", "structure_found_by": "The clean boundary is flat, ordered and at 0 K. 4,317 trials on interatomic potentials, ranked by the learned potential PET-MAD, proposed its forms, at the crystal's own composition. r²SCAN relaxed the best in a periodic bicrystal, whose boundaries are about 13 Å apart, and this is the lowest that ended soundly, or the simplest that ties with it. It was then set between two perfect crystals at r²SCAN's lattice, which were held at the offset of that bicrystal's grains, and r²SCAN relaxed the 26 Å between them again, in a slab with about 7 Å or more of each.", "tests": "On 15 ordered grain boundaries in 11 conductors, 25 Å of each crystal in the slab changed the resistance by at most 0.5%. Relaxing a region about 10 Å thicker around each of those boundaries changed its resistance by at most 2%. As a second code, SIESTA with TBtrans repeated 200 of our smaller ordered boundaries in PBEsol, on the same structures and by the same formula. Of those, 95 had a guest, and 183 were drawn at random. It gave no result on 2 more. Our DFT code's whole resistance differed from SIESTA's by a median 1.3%, and by at most 20%.", "lab_check": "We found no usable measurement of the resistance of a boundary or fault in such a compound. On elemental metals' clean boundaries this method missed its lab check, as in earlier studies, since real polycrystals resisted up to several times as much.", "doubts": ["Some of these results are doubtful; see the notes after them."], "results": {"r²SCAN": {"specific_resistance_fOhm_m2": 7.05, "conductance_per_fOhm_m2": 0.0973, "perfect_crystal's_ballistic_conductance_per_fOhm_m2": {"lower grain": 0.311, "upper grain": 0.309}, "percent_of_channels_reflected": {"lower grain": 68.7, "upper grain": 68.6}, "percent_that_must_reflect_for_want_of_a_channel_at_the_same_wavevector_of_this_cell": {"lower grain": 14.0, "upper grain": 13.0}, "program's_estimate_of_the_k_sum's_error_in_the_conductance_percent": 0.7}, "PBEsol": {"specific_resistance_fOhm_m2": 6.05, "conductance_per_fOhm_m2": 0.1097, "perfect_crystal's_ballistic_conductance_per_fOhm_m2": 0.326, "percent_of_channels_reflected": 66.4, "percent_that_must_reflect_for_want_of_a_channel_at_the_same_wavevector_of_this_cell": 13.0, "program's_estimate_of_the_k_sum's_error_in_the_conductance_percent": 0.7}, "LAK": {"specific_resistance_fOhm_m2": 8.81, "conductance_per_fOhm_m2": 0.08097, "perfect_crystal's_ballistic_conductance_per_fOhm_m2": 0.282, "percent_of_channels_reflected": 71.3, "percent_that_must_reflect_for_want_of_a_channel_at_the_same_wavevector_of_this_cell": 15.0, "program's_estimate_of_the_k_sum's_error_in_the_conductance_percent": 0.8}, "PBEsol+SOC": {"specific_resistance_fOhm_m2": 7.03, "conductance_per_fOhm_m2": 0.09728, "perfect_crystal's_ballistic_conductance_per_fOhm_m2": 0.307, "percent_of_channels_reflected": 68.3, "percent_that_must_reflect_for_want_of_a_channel_at_the_same_wavevector_of_this_cell": 12.0, "program's_estimate_of_the_k_sum's_error_in_the_conductance_percent": 0.7}}, "range_across_methods_as_percent_of_their_mean": 38.1, "resistivity_that_one_such_boundary_across_a_line_every_10_nm_would_add_uOhm_cm": {"r²SCAN": 70.5, "PBEsol": 60.5, "LAK": 88.1, "PBEsol+SOC": 70.3}, "copper_calculated_likewise": {"boundary": "Σ5 (210)[001] symmetric tilt boundary", "specific_resistance_fOhm_m2": {"r²SCAN": 0.142, "PBEsol": 0.14, "LAK": 0.146}, "this_boundary's_over_that": {"r²SCAN": 50, "PBEsol": 43, "LAK": 60}}, "the_boundary": {"about": "In r²SCAN, for the clean boundary in the periodic bicrystal. A bond joins unlike atoms within 3.24 Å. An atom is disturbed if its neighbours lie, as a root mean square, over a tenth of the shortest bond from their places in either grain.", "lattice_constants_A": [2.994, 2.994, 2.994], "energy_J_m2": 1.478, "excess_volume_A3_per_A2": 0.43, "repeat's_area_A2": 65.9, "the_boundary's_plane_is": "no mirror or glide plane", "disturbed_atoms_per_nm2": 36.4, "net_bonds_missing_per_nm2": 18.2, "shortest_distances_A": {"bicrystal": {"Al–Al": 2.39, "Al–Ir": 2.42, "Ir–Ir": 2.85}, "bulk": {"Al–Al": 2.99, "Al–Ir": 2.59, "Ir–Ir": 2.99}}}, "its_electrons": {"method": "r²SCAN", "percent_reflected_at_0.15_eV_below_the_Fermi_level_at_it_and_0.15_eV_above": [60, 69, 71]}, "structure": {"repeat_in_the_plane_A": [[4.2336, 0.0, 0.0], [0.0, 15.5552, 0.0]], "lower_crystal": {"fills_the_heights_below_A": 0.893, "vectors_A": [[4.2336, 0.0, 0.0], [0.0, 15.5552, 0.0], [-2.1168, 6.3373, 0.4074]], "atoms_A": [["Ir", 3.175, 13.251, 4.356], ["Al", 3.175, 12.387, 6.8]]}, "atoms_between_A": [["Al", 3.175, 1.437, 1.086], ["Ir", 3.175, 9.223, 1.103], ["Al", 1.058, 7.782, 1.486], ["Ir", 1.058, 0.0, 1.513], ["Al", 3.175, 14.115, 1.908], ["Ir", 3.175, 6.342, 1.91], ["Al", 1.058, 4.9, 2.301], ["Ir", 1.058, 12.678, 2.323], ["Al", 3.175, 11.242, 2.725], ["Ir", 3.175, 3.454, 2.721], ["Al", 1.058, 2.009, 3.131], ["Ir", 1.058, 9.801, 3.13], ["Al", 3.175, 8.365, 3.529], ["Ir", 3.175, 0.57, 3.544], ["Al", 1.058, 14.686, 3.961], ["Ir", 1.058, 6.92, 3.927], ["Al", 3.175, 5.481, 4.336], ["Ir", 3.175, 13.25, 4.36], ["Al", 1.058, 11.815, 4.773], ["Ir", 1.058, 4.033, 4.736], ["Al", 3.175, 2.581, 5.164], ["Ir", 3.175, 10.379, 5.162], ["Al", 1.058, 8.947, 5.57], ["Ir", 1.058, 1.138, 5.573], ["Al", 3.175, 15.248, 6.023], ["Ir", 3.175, 7.505, 5.945], ["Al", 1.058, 6.069, 6.365], ["Ir", 1.058, 13.816, 6.398], ["Al", 3.175, 12.383, 6.84], ["Ir", 3.175, 4.618, 6.752], ["Al", 1.058, 3.174, 7.16], ["Ir", 1.058, 10.954, 7.199], ["Ir", 3.175, 1.721, 7.587], ["Al", 3.175, 9.537, 7.634], ["Ir", 1.058, 8.087, 7.969], ["Al", 1.058, 0.245, 8.068], ["Al", 3.175, 6.668, 8.371], ["Ir", 3.175, 14.377, 8.444], ["Ir", 1.058, 5.204, 8.767], ["Al", 1.058, 12.946, 8.912], ["Al", 3.175, 3.759, 9.196], ["Ir", 3.175, 11.522, 9.252], ["Ir", 1.058, 2.327, 9.543], ["Al", 1.058, 10.11, 9.696], ["Ir", 3.175, 8.641, 10.002], ["Al", 3.175, 0.793, 10.076], ["Al", 1.058, 7.23, 10.444], ["Ir", 1.058, 14.936, 10.471], ["Ir", 3.175, 5.807, 10.743], ["Al", 1.058, 4.364, 11.271], ["Ir", 1.058, 12.11, 11.308], ["Al", 3.175, 13.5, 11.396], ["Ir", 3.175, 2.921, 11.557], ["Al", 1.058, 1.547, 11.841], ["Al", 3.175, 10.665, 11.863], ["Ir", 1.058, 9.215, 12.021], ["Al", 3.175, 7.831, 12.545], ["Ir", 3.175, 0.128, 12.571], ["Ir", 1.058, 6.372, 12.831], ["Al", 3.175, 4.961, 13.013], ["Al", 1.058, 11.025, 13.726], ["Ir", 1.058, 3.362, 13.731], ["Ir", 1.058, 13.589, 13.753], ["Al", 1.058, 0.568, 14.021], ["Al", 3.175, 9.294, 14.854], ["Al", 3.175, 14.413, 14.867], ["Ir", 3.175, 6.644, 14.894], ["Ir", 3.175, 11.837, 14.944], ["Ir", 3.175, 1.518, 15.1], ["Al", 3.175, 4.014, 15.215], ["Al", 1.058, 7.594, 15.865], ["Al", 1.058, 12.745, 16.139], ["Ir", 1.058, 10.137, 16.17], ["Al", 1.058, 2.414, 16.213], ["Ir", 1.058, 4.994, 16.269], ["Ir", 1.058, 15.325, 16.3], ["Ir", 3.175, 8.454, 17.368], ["Al", 3.175, 11.051, 17.348], ["Al", 3.175, 5.902, 17.377], ["Ir", 3.175, 13.637, 17.442], ["Al", 3.175, 0.655, 17.453], ["Ir", 3.175, 3.244, 17.531], ["Al", 1.058, 9.316, 18.567], ["Ir", 1.058, 6.749, 18.619], ["Ir", 1.058, 11.919, 18.648], ["Al", 1.058, 4.158, 18.649], ["Al", 1.058, 14.482, 18.679], ["Ir", 1.058, 1.534, 18.7], ["Al", 3.175, 7.61, 19.808], ["Ir", 3.175, 10.189, 19.837], ["Ir", 3.175, 5.016, 19.876], ["Al", 3.175, 12.776, 19.848], ["Ir", 3.175, 15.372, 19.912], ["Al", 3.175, 2.404, 19.912], ["Al", 1.058, 0.687, 21.11], ["Al", 1.058, 11.056, 21.057], ["Al", 1.058, 5.895, 21.055], ["Ir", 1.058, 13.65, 21.116], ["Ir", 1.058, 8.476, 21.065], ["Ir", 1.058, 3.291, 21.111], ["Al", 3.175, 14.516, 22.322], ["Al", 3.175, 9.338, 22.28], ["Al", 3.175, 4.165, 22.309], ["Ir", 3.175, 11.921, 22.304], ["Ir", 3.175, 6.754, 22.294], ["Ir", 3.175, 1.563, 22.338], ["Al", 1.058, 12.79, 23.531], ["Al", 1.058, 7.619, 23.511], ["Al", 1.058, 2.435, 23.541], ["Ir", 1.058, 10.203, 23.52], ["Ir", 1.058, 5.03, 23.528], ["Ir", 1.058, 15.391, 23.549], ["Al", 3.175, 11.067, 24.748], ["Al", 3.175, 5.895, 24.748], ["Al", 3.175, 0.702, 24.767], ["Ir", 3.175, 8.481, 24.739], ["Ir", 3.175, 3.302, 24.754], ["Ir", 3.175, 13.659, 24.752], ["Al", 1.058, 9.35, 25.975], ["Al", 1.058, 4.171, 25.981], ["Al", 1.058, 14.532, 25.986], ["Ir", 1.058, 6.761, 25.964], ["Ir", 1.058, 1.576, 25.975], ["Ir", 1.058, 11.939, 25.967]], "upper_crystal": {"fills_the_heights_above_A": 26.583, "vectors_A": [[-4.2336, 0.0, 0.0], [0.0, -5.1851, 0.0], [2.1168, -1.7284, 1.2221]], "atoms_A": [["Ir", 3.175, 3.309, 17.417], ["Al", 3.175, 2.445, 19.861]]}}, "notes_on_the_results": {"doubts": ["In r²SCAN, PBEsol, LAK and PBEsol+SOC: a crystal's potential in the slab strays from its bulk's by over 0.15 eV somewhere, so the slab may be too short.", "In the transmission's longer slab r²SCAN leaves a force of 0.18 eV/Å on a relaxed atom."]}, "run_times": ["r²SCAN relaxation between two leads, in our DFT code (194 atoms): 1,007 s on 32 vCPUs (Intel Xeon).", "r²SCAN transmission in our DFT code, in which at least one calculation stopped for want of memory (270 atoms): 580 s on 32 vCPUs (AMD EPYC).", "r²SCAN transmission in our DFT code (270 atoms): 523 s on one H100.", "PBEsol transmission in our DFT code (270 atoms): 3,922 s on 32 vCPUs (AMD EPYC).", "LAK transmission in our DFT code, in which at least one calculation stopped for want of memory (270 atoms): 554 s on 32 vCPUs (AMD EPYC).", "LAK transmission in our DFT code (270 atoms): 16,510 s on 32 vCPUs (Intel Xeon).", "PBEsol+SOC transmission in our DFT code (270 atoms): 1,684 s on one H100."]}